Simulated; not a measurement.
{"formula": "LaSnSe", "space_group": "P4/nmm", "property": "Bader charges", "method": {"name": "r²SCAN+rVV10, with Bader's analysis of the density", "program": "our DFT code", "known_error": "In our tests on over 100 crystals, our DFT code's and VASP's mean charges of an element differed by 0.01 e in the median, and by about 0.3 e at most, in perchlorates, where our DFT code's match a calculation with all the electrons."}, "notes": ["A Bader charge is not an oxidation state: in a salt it's usually smaller, and in an alloy it also counts how the atoms share the space.", "Our own script averages the atoms' charges, and gives any maximum of the density on a bond between two like atoms of a non-metal or metalloid to those atoms.", "Electrons between the atoms, as in an electride, count as an atom's unless the density has a maximum there.", "The values leave out spin–orbit coupling."], "structure": {"origin_choice": 2, "cell": {"a": 4.206, "c": 9.571}, "sites": [["La", "2c", 0.25, 0.25, 0.3035], ["Sn", "2a", 0.75, 0.25, 0], ["Se", "2c", 0.25, 0.25, 0.6265]], "relaxed_in": "r²SCAN+rVV10", "starting_structure": "a calculated one from the Alexandria database"}, "values": {"mean_charges_e": {"La": 1.7, "Sn": -0.44, "Se": -1.26}, "mean_basin_volumes_Å3": {"La": 22.3, "Sn": 30.8, "Se": 31.5}}, "ground_state": {"method": "r²SCAN+rVV10", "program": "our DFT code", "energy_above_hull_meV_per_atom": 18, "magnetic_order": "none"}, "repeats": [{"of": "Bader's analysis", "report": ["The program critic2 divided VASP's r²SCAN+rVV10 density of our DFT code's structure among the atoms by Bader's method.", "Bader charges, in e, as each element's mean: La +1.69, Sn −0.43 and Se −1.26."]}], "run_times": {"this_property": ["Our DFT code, r²SCAN+rVV10 single point with Bader charges (6 atoms, 576 k-points): 22 s on 4 vCPUs (AMD EPYC)."]}}